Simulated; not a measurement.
{"material": "amorphous SiO₂/largely crystalline HfO₂ with an oxide layer of 50% Gd and 50% Ta", "family": "dipole layers between amorphous silica and largely crystalline hafnia", "design": {"dopant": "Gd", "codopant": "Ta", "share": 50}, "added_cations_1e14_per_cm2": {"Gd": 3.63, "Ta": 3.63}, "method": "Learned potentials made this structure. NEP89 quenched the two films, and PET-MAD relaxed them, and then, with every mass set to 25 u, melted the middle of the stack at 5000 K, held it at 3200 K for 4.5 ps, cooled it to 1400 K in 9 ps and then to 100 K, and relaxed it. r²SCAN in VASP at 420 eV (PAW, Γ point, dipole correction) then relaxed it for up to 12 steps, towards 0.12 eV/Å. Atoms tagged 0 stayed where the potentials put them, and those tagged 2 moved as one body. A threshold shift is the vacuum step of a blank, which is the same stack with a layer of HfO₂, less this stack's. The learned potential is poor for open 4f shells, so it melted Y in place of Gd, and only the DFT relaxation tells the two apart. There Gd is trivalent, with its 4f electrons held in the core, so their levels are left out of the gap. Our DFT code has no PAW file of Eu, Gd or Yb with 4f in the core, so VASP calculated these cells. The undoped ones are our DFT code's.", "check_against_measurements": "This method missed its check: for six elements, differences between mean shifts were 0.32 V off, where 0.25 was allowed and predicting no change gives 0.44. That supports a large change's direction, and not its size. The other quantities are unchecked. Measured with Gd alone, in other stacks: about −0.35 V from a cap of unknown dose, though +0.11 V without the gate's silicon overlayer (Caraveo-Frescas et al., Applied Physics Letters, 2012).", "limits": "There is no silicon channel, gate metal or fixed charge, and the layer was put at the interface by hand. The potentials have no explicit long-range electrostatics. PET-MAD's energies favour large dipoles more than r²SCAN's do, so it probably exaggerates differences between layers. The slab's free faces can set its gap. The melt's height is fixed by an assumed volume for each oxide, which the added thickness mostly repeats.", "note": "This is one small glass. Its step scatters from glass to glass by 0.6 to 1.2 V, depending on the layer, so only the mean of many is a prediction. A state's shares are of its weight inside VASP's PAW spheres, and another division would give other shares.", "zero_of_the_shifts": "The blank only adds HfO₂ to HfO₂, which should shift nothing, yet its vacuum step lies 0.26 ± 0.05 V from that of the stack with no layer, for an unknown cause. So the zero of these shifts is unsure by about that much, and those from the blank were mostly more negative than the measured ones. This layer's mean shift is negative from the blank and positive from the stack with no layer, so the calculation doesn't show which way it moves a threshold.", "threshold_shift_of_all_cells_V": {"mean": -0.164, "standard_error": 0.07, "cells": 128, "mean_from_the_stack_with_no_layer": 0.1}, "r2SCAN": {"vacuum_step_hafnia_less_silica_eV": -2.745, "slab_gap_eV": 3.391, "highest_filled_state_shares": {"O": 0.97, "Si": 0.0, "Hf": 0.0, "Ta": 0.0, "Gd": 0.03}, "lowest_empty_state_shares": {"O": 0.15, "Si": 0.0, "Hf": 0.84, "Ta": 0.01, "Gd": 0.0}, "threshold_shift_V": 0.359, "largest_force_left_eV_per_angstrom": 0.273, "dopants": {"Gd": {"effective_coordination_number": 4.61, "oxygen_bond_angstrom": 2.23, "share_of_its_oxygens_on_Si": 0.72, "share_of_its_oxygens_on_Hf": 0.06}, "Ta": {"effective_coordination_number": 4.79, "oxygen_bond_angstrom": 1.937, "share_of_its_oxygens_on_Si": 0.29, "share_of_its_oxygens_on_Hf": 0.41}}, "Si_O_Si_bridges": 40, "oxygens_on_one_Si": 17, "O_O_bonds": 0}, "structure_from_the_learned_potentials": {"cell_angstrom": [10.5, 10.5, 29.0], "elements": "O Si Si Si O O O Si O O O Si Si O Si O Si Si Si O Si O O Si O O O Si Si O O O O O Si O O Si O O Si O O O O Si O O Si O O O O Si O Si O O O Si Si O O Si O O O O O O O O Hf O O Hf O O O O Hf O O Hf Hf O Hf O O O Hf O Hf O O O O O Hf O Hf O O O Hf O O Hf O O Hf Hf O O Hf O O O O Hf Hf O O O O Hf O Hf O O Hf O O O Hf O O O Hf O Hf O O Hf Ta O Ta O Ta Gd O Gd O O Gd O O O O Gd O O O O O Ta O O", "tags": "111000111110010001101110010110011100010110000011001010110000011100100001212122111212211222111112212121112212111121222211221111222212112222221121111111111111111111111111", "positions_angstrom": [[3.459, 2.905, 12.139], [3.867, 4.13, 11.224], [6.268, 7.541, 8.996], [1.159, 3.825, 5.789], [6.919, 7.622, 5.805], [6.469, 1.469, 6.026], [10.137, 3.993, 9.666], [9.365, 2.662, 10.237], [9.715, 8.756, 12.16], [7.598, 0.247, 11.027], [3.776, 10.355, 11.095], [8.874, 3.632, 6.115], [10.361, 4.846, 8.29], [1.936, 4.902, 16.881], [3.841, 4.795, 5.593], [1.033, 4.197, 7.376], [7.846, 0.888, 6.704], [7.15, 1.101, 9.737], [4.609, 10.142, 9.76], [4.77, 3.497, 5.194], [5.764, 6.276, 11.721], [9.986, 1.268, 9.683], [1.323, 9.727, 13.413], [8.081, 8.376, 6.689], [1.217, 0.791, 8.026], [6.919, 6.405, 12.812], [1.856, 8.238, 7.207], [1.562, 8.811, 14.824], [0.425, 0.029, 9.244], [8.982, 2.022, 6.408], [10.392, 9.069, 8.659], [5.292, 4.712, 11.754], [1.761, 7.711, 11.764], [6.101, 9.391, 13.677], [2.26, 1.358, 6.923], [3.602, 4.779, 7.192], [3.718, 9.927, 8.416], [9.917, 2.546, 13.398], [2.317, 4.683, 5.001], [7.776, 2.627, 9.918], [3.287, 3.854, 17.068], [7.567, 8.204, 8.248], [1.594, 2.268, 5.774], [10.159, 4.002, 5.163], [4.715, 6.122, 5.271], [6.066, 3.047, 6.077], [2.748, 5.322, 11.162], [5.504, 8.781, 9.685], [0.318, 7.854, 7.682], [0.245, 6.421, 8.456], [1.061, 10.127, 10.771], [8.157, 9.908, 6.148], [4.136, 4.852, 18.075], [4.162, 3.597, 8.135], [9.537, 2.609, 11.834], [2.831, 6.553, 12.225], [7.372, 3.883, 5.553], [3.384, 2.216, 7.736], [7.768, 0.681, 8.289], [3.17, 9.232, 7.04], [5.41, 7.195, 6.281], [4.053, 3.763, 9.68], [6.446, 6.556, 10.258], [0.77, 8.964, 11.965], [5.585, 6.609, 7.796], [2.811, 0.039, 6.147], [5.547, 0.973, 9.559], [9.612, 7.793, 6.562], [8.996, 4.578, 7.437], [4.389, 8.449, 6.349], [5.712, 3.369, 7.649], [0.474, 7.576, 14.571], [4.397, 0.151, 23.57], [9.77, 7.602, 17.785], [5.87, 0.152, 22.186], [3.349, 0.434, 19.889], [3.105, 8.908, 23.943], [8.39, 7.15, 21.991], [2.001, 0.236, 18.425], [7.222, 8.922, 20.308], [0.681, 1.899, 18.397], [8.393, 3.651, 21.992], [9.743, 1.925, 19.92], [4.397, 3.651, 23.573], [6.982, 5.404, 22.477], [4.558, 5.343, 20.447], [9.088, 0.891, 16.208], [5.865, 7.152, 22.183], [0.298, 1.901, 23.994], [0.298, 8.902, 23.996], [6.221, 1.746, 18.286], [7.764, 2.079, 16.942], [8.616, 3.709, 19.79], [7.269, 1.795, 20.177], [1.944, 5.275, 20.272], [3.144, 0.152, 21.985], [5.545, 8.9, 23.999], [2.284, 8.907, 20.211], [9.649, 3.651, 23.574], [4.737, 7.478, 18.98], [1.731, 5.406, 22.472], [2.009, 1.984, 20.381], [4.756, 2.728, 17.057], [10.283, 3.795, 18.37], [1.735, 1.903, 22.47], [0.613, 7.154, 22.181], [7.342, 5.493, 20.428], [6.985, 1.901, 22.479], [4.881, 10.406, 18.727], [9.718, 5.667, 19.61], [6.09, 8.851, 18.303], [8.592, 7.304, 19.861], [5.869, 3.652, 22.186], [0.222, 1.945, 16.453], [1.734, 8.904, 22.469], [0.618, 0.153, 22.18], [0.296, 5.403, 23.996], [5.543, 5.403, 23.999], [9.898, 8.922, 19.997], [3.348, 3.7, 19.949], [9.647, 7.152, 23.573], [8.395, 0.145, 21.993], [4.603, 2.142, 19.796], [5.579, 8.6, 16.404], [9.934, 0.137, 18.104], [8.638, 0.155, 19.837], [3.142, 3.654, 21.989], [9.652, 0.149, 23.572], [8.356, 5.404, 23.947], [8.358, 1.904, 23.948], [0.834, 9.051, 18.446], [3.102, 5.408, 23.942], [3.246, 3.483, 15.425], [1.667, 7.115, 18.416], [6.983, 8.902, 22.476], [3.138, 7.161, 21.987], [0.617, 3.654, 22.181], [3.106, 1.904, 23.942], [4.394, 7.154, 23.571], [5.546, 1.901, 23.999], [3.085, 6.952, 19.917], [3.925, 0.834, 14.188], [8.356, 8.901, 23.949], [5.89, 5.582, 18.973], [4.804, 2.27, 15.151], [3.182, 8.72, 14.861], [9.493, 7.708, 15.828], [9.514, 4.006, 14.033], [4.911, 9.634, 14.992], [2.583, 1.037, 12.385], [10.192, 5.675, 16.244], [1.247, 4.534, 14.697], [8.784, 9.429, 15.464], [1.018, 2.465, 13.57], [7.557, 4.979, 14.169], [7.4, 10.438, 18.216], [7.21, 7.065, 18.37], [6.104, 3.296, 14.431], [4.385, 7.116, 12.094], [8.113, 9.955, 12.88], [2.486, 2.93, 18.165], [2.44, 5.92, 13.651], [0.988, 9.202, 16.31], [5.65, 0.698, 15.954], [6.919, 3.824, 18.619], [0.406, 5.604, 17.939], [8.056, 6.759, 15.302], [9.06, 1.296, 14.088]]}, "structure_after_r2SCAN": {"cell_angstrom": [10.5, 10.5, 29.0], "elements": "O Si Si Si O O O Si O O O Si Si O Si O Si Si Si O Si O O Si O O O Si Si O O O O O Si O O Si O O Si O O O O Si O O Si O O O O Si O Si O O O Si Si O O Si O O O O O O O O Hf O O Hf O O O O Hf O O Hf Hf O Hf O O O Hf O Hf O O O O O Hf O Hf O O O Hf O O Hf O O Hf Hf O O Hf O O O O Hf Hf O O O O Hf O Hf O O Hf O O O Hf O O O Hf O Hf O O Hf Ta O Ta O Ta Gd O Gd O O Gd O O O O Gd O O O O O Ta O O", "tags": "111000111110010001101110010110011100010110000011001010110000011100100001212122111212211222111112212121112212111121222211221111222212112222221121111111111111111111111111", "positions_angstrom": [[3.999, 2.928, 12.368], [4.165, 4.124, 11.283], [6.29, 7.539, 8.964], [1.159, 3.825, 5.789], [6.919, 7.622, 5.805], [6.469, 1.469, 6.026], [10.162, 3.999, 9.661], [9.344, 2.687, 10.186], [9.901, 8.782, 12.062], [7.647, 0.31, 10.982], [3.865, 10.315, 11.087], [8.874, 3.632, 6.115], [10.361, 4.846, 8.29], [2.447, 5.247, 16.679], [3.841, 4.795, 5.593], [1.033, 4.197, 7.376], [7.846, 0.888, 6.704], [7.146, 1.142, 9.706], [4.646, 10.119, 9.725], [4.77, 3.497, 5.194], [5.952, 6.394, 11.674], [9.99, 1.276, 9.703], [1.549, 9.814, 13.206], [8.081, 8.376, 6.689], [1.217, 0.791, 8.026], [7.099, 6.6, 12.755], [1.856, 8.238, 7.207], [1.827, 8.999, 14.65], [0.416, 0.039, 9.21], [8.982, 2.022, 6.408], [10.392, 9.069, 8.659], [5.572, 4.803, 11.683], [1.93, 7.725, 11.586], [6.241, 9.397, 13.352], [2.26, 1.358, 6.923], [3.602, 4.779, 7.192], [3.718, 9.927, 8.416], [10.102, 2.666, 13.243], [2.317, 4.683, 5.001], [7.761, 2.672, 9.847], [3.822, 4.142, 16.701], [7.567, 8.204, 8.248], [1.594, 2.268, 5.774], [10.159, 4.002, 5.163], [4.715, 6.122, 5.271], [6.066, 3.047, 6.077], [2.965, 5.233, 11.291], [5.51, 8.755, 9.659], [0.318, 7.854, 7.682], [0.245, 6.421, 8.456], [1.184, 10.164, 10.652], [8.157, 9.908, 6.148], [4.724, 5.147, 17.681], [4.162, 3.597, 8.135], [9.446, 2.705, 11.787], [2.988, 6.61, 12.176], [7.372, 3.883, 5.553], [3.384, 2.216, 7.736], [7.768, 0.681, 8.289], [3.17, 9.232, 7.04], [5.41, 7.195, 6.281], [4.114, 3.67, 9.733], [6.612, 6.591, 10.206], [0.952, 8.988, 11.824], [5.585, 6.609, 7.796], [2.811, 0.039, 6.147], [5.552, 0.97, 9.531], [9.612, 7.793, 6.562], [8.996, 4.578, 7.437], [4.389, 8.449, 6.349], [5.712, 3.369, 7.649], [0.659, 7.825, 14.495], [4.954, 0.573, 23.188], [10.31, 7.912, 17.629], [6.426, 0.574, 21.803], [3.874, 0.856, 19.512], [3.661, 9.33, 23.56], [8.946, 7.572, 21.609], [2.503, 0.62, 18.1], [7.763, 9.337, 19.935], [1.174, 2.266, 18.053], [8.95, 4.073, 21.61], [10.249, 2.292, 19.598], [4.954, 4.073, 23.191], [7.538, 5.826, 22.094], [5.066, 5.746, 20.041], [9.425, 1.131, 16.041], [6.421, 7.574, 21.801], [0.855, 2.323, 23.611], [0.854, 9.324, 23.613], [6.69, 2.186, 17.891], [8.143, 2.478, 16.523], [9.155, 4.083, 19.452], [7.788, 2.208, 19.818], [2.47, 5.696, 19.855], [3.701, 0.574, 21.602], [6.102, 9.322, 23.616], [2.846, 9.326, 19.875], [10.206, 4.073, 23.191], [5.328, 7.894, 18.693], [2.288, 5.828, 22.089], [2.555, 2.398, 20.034], [5.227, 3.02, 16.555], [10.864, 4.154, 18.187], [2.291, 2.325, 22.088], [1.17, 7.577, 21.798], [7.833, 5.93, 20.052], [7.541, 2.323, 22.096], [5.432, 10.823, 18.397], [10.235, 6.027, 19.407], [6.609, 9.262, 17.914], [9.128, 7.708, 19.5], [6.426, 4.074, 21.804], [0.555, 2.325, 16.179], [2.29, 9.326, 22.086], [1.175, 0.575, 21.797], [0.852, 5.825, 23.613], [6.099, 5.825, 23.617], [10.416, 9.329, 19.71], [3.866, 4.1, 19.559], [10.204, 7.574, 23.19], [8.952, 0.567, 21.61], [5.123, 2.573, 19.41], [5.877, 8.886, 16.161], [10.44, 0.505, 17.842], [9.135, 0.55, 19.498], [3.699, 4.076, 21.606], [10.209, 0.571, 23.19], [8.912, 5.826, 23.564], [8.915, 2.326, 23.565], [1.347, 9.443, 18.15], [3.659, 5.83, 23.56], [3.574, 3.768, 15.097], [2.246, 7.561, 18.078], [7.539, 9.324, 22.094], [3.694, 7.583, 21.604], [1.173, 4.076, 21.798], [3.662, 2.327, 23.559], [4.951, 7.576, 23.189], [6.102, 2.323, 23.616], [3.653, 7.383, 19.553], [3.957, 0.856, 14.019], [8.912, 9.323, 23.567], [6.427, 5.986, 18.593], [5.001, 2.446, 14.595], [3.424, 8.754, 14.652], [9.7, 7.843, 15.73], [9.752, 4.105, 13.937], [5.104, 9.782, 14.681], [2.684, 1.155, 12.208], [10.572, 5.916, 16.165], [1.443, 4.621, 14.625], [9.018, 9.596, 15.464], [1.208, 2.636, 13.237], [7.776, 5.05, 14.008], [7.929, 10.872, 17.808], [7.763, 7.496, 17.973], [6.444, 3.292, 13.929], [4.534, 7.16, 12.006], [8.302, 10.037, 12.791], [3.018, 3.232, 17.815], [2.537, 6.155, 13.64], [1.387, 9.617, 16.081], [5.949, 0.923, 15.414], [7.463, 4.232, 18.262], [0.989, 5.979, 17.773], [8.308, 6.819, 15.216], [9.407, 1.356, 13.98]]}, "run_times": ["melt and quench of 2 cells with the learned potential PET-MAD, 64 runs (168 atoms): 2,312 to 5,656 s each on 4 vCPUs (AMD EPYC, Intel Xeon).", "r²SCAN relaxation in VASP, 128 runs (168 atoms): 1,260 to 5,704 s each on 16 vCPUs (AMD EPYC, Intel Xeon).", "HSE06 single point in VASP, 4 runs (168 atoms): 2,047 to 4,325 s each on 16 vCPUs (AMD EPYC)."]}